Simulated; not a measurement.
{"formula": "LuO(OH)", "space_group": "P2_1/m", "property": "band gap", "method": {"name": "HSE06, without phonons or spin–orbit coupling, but for the values that name the coupling", "program": "dft", "known_error": "In our tests on crystals other than halides to which it gave 4 to 6 eV, HSE06 missed 14 measured band gaps by 0.4 eV on average, nearly always too narrow, and 28 edges of absorption by as much, either way."}, "notes": ["Coordinates of k are in the reciprocal axes of the conventional cell."], "structure": {"cell": {"a": 4.247, "b": 3.54, "c": 5.83, "beta": 109.42}, "sites": [["Lu", "2e", 0.1665, 0.25, 0.3118], ["O", "2e", 0.7321, 0.25, 0.4459], ["O", "2e", 0.7507, 0.25, 0.938], ["H", "2e", 0.5174, 0.25, 0.9206]], "relaxed_in": "r²SCAN", "starting_structure": "a calculated one from the Open Quantum Materials Database"}, "values": {"band_gap_eV": 5.59, "gap_type": "indirect, but nearly direct", "valence_top_at": "zone-boundary point k = (0, 0, 0.5)", "conduction_bottom_at": "Γ", "least_direct_gap_eV": 5.6, "least_direct_gap_at": "Γ", "band_gap_with_spin_orbit_eV": 5.5}, "ground_state": {"method": "r²SCAN", "program": "dft", "energy_above_hull_meV_per_atom": 0, "band_gap_eV": 4.43, "magnetic_order": "none"}, "notes_on_the_results": {"notes": ["The gap with spin–orbit coupling is HSE06's, less the 0.09 eV that the coupling takes from the gap in r²SCAN on this structure."]}, "run_times": {"this_property": ["HSE06 single point with band energies (8 atoms, 80 k-points, bands at 1 k-point): 10 s on 16 vCPUs (AMD EPYC).", "r²SCAN+SOC single point with band energies (8 atoms, 120 k-points, with a search for the band edges over many further k-points): 8 s on 16 vCPUs (Intel Xeon).", "Together these used 4.8 vCPU-minutes.", "Of these, the runs added for a study of the band edges with spin–orbit coupling (methods run: r²SCAN+SOC) used 2.1 vCPU-minutes.", "A calculation may also rest on runs that weren't added for it."]}}